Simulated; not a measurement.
{"formula": "MnSeO4·H2O", "space_group": "C2/c", "property": "refractive index and optical absorption", "method": {"name": "r²SCAN+U by independent particles, moved to HSE06's gap, without excitons, local fields, phonons or spin–orbit coupling", "program": "dft", "known_error": "We have no test on magnets, and in our tests on 54 other crystals with direct gaps over 1.2 eV, it missed the refractive index measured below the gap by 3% on average."}, "notes": ["In a magnet one shift for all transitions is crude, and those within an ion's own shell, which colour many such crystals, are missing.", "The onsets share the error of HSE06's gap. In our tests on eight chalcogenides of divalent manganese, HSE06 missed the measured gap by 0.3 eV on average, and was about 1 eV too narrow in the one oxide.", "The remaining notes are on the crystal's structure and ground state.", "In our tests on oxides of divalent Mn or Ni, the gap in r²SCAN with a U was mostly too narrow, by up to 1.8 eV.", "r²SCAN+U can choose the wrong magnetic order, or give one to a crystal that really has none."], "structure": {"cell": {"a": 7.106, "b": 8.265, "c": 7.884, "beta": 116.13}, "sites": [["Mn", "4c", 0.25, 0.25, 0], ["H", "8f", 0.0834, 0.0411, 0.7076], ["Se", "4e", 0, 0.4137, 0.25], ["O", "4e", 0, 0.8886, 0.25], ["O", "8f", 0.0119, 0.3017, 0.0836], ["O", "8f", 0.2109, 0.4695, 0.8408]], "relaxed_in": "r²SCAN+U (U = 1.7 eV on Mn)", "starting_structure": "a calculated one from the Materials Project"}, "values": {"refractive_index_at_long_wavelengths": 1.7, "electronic_permittivity": 2.9, "refractive_index_at_589_nm": 1.73, "refractive_index_at_589_nm_by_polarisation": {"at 53° from c": 1.68, "along b": 1.72, "at 27° from a": 1.78}, "birefringence_at_long_wavelengths": 0.088, "birefringence_at_589_nm": 0.095, "abbe_number": 41, "onset_of_direct_absorption_at_1_per_μm_eV": 4.52, "onset_above_band_gap_eV": 0.67, "onset_of_direct_absorption_at_10_per_μm_eV": 5.11, "direct_absorption_at_589_nm_per_μm": 0, "efficiency_of_an_ideal_solar_cell_0.5_μm_thick_by_direct_absorption_percent": 0.0}, "ground_state": {"method": "r²SCAN+U", "program": "dft", "energy_above_hull_meV_per_atom": 22, "magnetic_order": "antiferromagnetic"}, "notes_on_the_results": {"notes": ["Every transition is moved up by 1.12 eV, which makes the least direct gap 3.94 eV, as in HSE06. The band gap in HSE06 is 3.85 eV, and without phonons nothing is absorbed between the two.", "The transition across r²SCAN+U's least direct gap is forbidden or nearly so: its Kane energy 2|p|²/m is under 0.01 eV. The first transition at that point whose mean Kane energy is 1 eV or more lies 2.43 eV higher.", "Direct absorption that is under 1 per μm, but can still matter in a thick piece, begins at the least direct gap of 3.94 eV.", "Some polarisation reaches 1 per μm at 4.40 eV, and at 4.80 eV all of them do, a spread of 0.40 eV. The first polarisation lies at 24° from c and the last at 54° from a, 86° apart.", "Up to 11 eV, the mean ε₂, smoothed, has peaks of 0.99 at 5.3 eV, 2.5 at 8.4 eV and 2.7 at 10.6 eV."]}, "run_times": {"this_property": ["HSE06 single point with band energies (36 atoms, 20 k-points, bands at 6 k-points, spin-polarised): 74 s on 16 vCPUs (AMD EPYC).", "r²SCAN+U single point with independent-particle optics, 2 runs (36 atoms, 120 k-points, spin-polarised): 51 s (1 k-point for the optics, 73 empty bands) and 40 min (116 empty bands) on 16 vCPUs (AMD EPYC).", "Together these used 11 vCPU-hours."]}}